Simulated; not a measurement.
{"material": "CuGa₂ on CdS(0001)", "family": "metallic compounds on III–V and II–VI semiconductors", "design": {"semiconductor": "CdS", "face": "(0001)", "contact": "CuGa2"}, "name": "CuGa₂ on CdS(0001)", "semiconductor": "CdS", "semiconductor_face": "(0001)", "contact": "CuGa2", "contact_structure": "relaxed from COD 1524302", "contact_space_group": "P4/mmm", "spin": "none, so any magnetic order is left out", "terminating_element": null, "segregated_element": null, "method": "Periodic cells of alternating semiconductor and contact, each with two interfaces and its own orientation of the contact, which takes the strain. The learned potential PET-MAD chose each cell's endings and arrangement. Our DFT code then relaxed all but the semiconductor's middle in r²SCAN (PAW, 480 eV). A barrier joins r²SCAN's Fermi level to the bulk's HSE06 band edges through the electrostatic potential in that middle, with spin–orbit coupling in the valence edge. It is the named face's, and the interface energy is the mean of that face's and the opposite one's. The interface energy is against the bulk semiconductor and the strained contact, whose strain energy is the learned potential's, at the chemical potentials given, which are in the middle of any range that is left free, and against the pure element for any added atoms. That with no reservoir has each cell at the potentials that favour it least, of those that the two crystals allow. A relaxation has settled once its forces are under 0.12 eV/Å and the next step promises under 0.03 eV, or once they are under 0.35 eV/Å and two steps have gained under 0.03 eV.", "check_against_measurements": {"summary": "This method failed its comparison with measurements on such contacts. Against 47 published barriers of cleanly laid contacts on III–V crystals, nearly all pure metals and two on an antimony-covered face, it was 0.30 eV off (root mean square), and 0.19 eV too low on average. The difference between two contacts on one crystal was 0.22 eV off, which is worse than the 0.17 eV of predicting none, though the difference between two semiconductors under one metal did beat that. These compounds, the ordered alloys and interface energies are unchecked. So these values are this method's, and aren't known to be a real contact's.", "properties": {}}, "notes": ["with one cell, the barrier is that of the arrangement found, and another search could give a different one", "on this polar face the barrier is rough, as the potential's slope in the semiconductor's middle is followed in a straight line to the face", "every interface is clean and at 0 K; the search lets the outer 3 to 4 Å of each crystal mix, which for a reactive metal can take up most or all of the contact, as that may be only 11 Å thick", "the search is short and can miss the lowest arrangement, and the barriers have no image lowering or band bending", "the k-mesh is shifted to leave out the zone's centre, so states at a band's very edge aren't sampled; a negative barrier means that the Fermi level lies in the band, and its size is rough", "VASP supplied the band edges' small steps from the k-mesh to the true extrema, and the spin–orbit shift", "the search could add or remove outer atoms, so the element that meets the contact needn't be the one that usually ends this face", "the comparison with measurements above has no II–VI crystal; in a separate one, electron barriers on ZnS, ZnTe and CdTe were nearly 0.4 eV too low"], "caution": "Some of these results are doubtful; see the notes after them.", "electron_barrier_eV": 0.35, "hole_barrier_eV": 1.81, "hse06_band_gap_eV": 2.16, "interface_energy_J_per_m2": 0.39, "interface_energy_with_no_reservoir_J_per_m2": 1.13, "values_are": "means over the cells", "cells_without_a_result": 0, "barrier_standard_error_eV": 0.14, "barrier_standard_error_is": "from the 0.14 eV by which such a contact's cells usually scatter", "chemical_potentials_against_the_elements_eV": {"Cd": -0.81, "S": -0.81, "Cu": -0.12, "Ga": -0.06}, "cells": [{"contact_face": "(001)", "contact_strains_percent": [0.9, -5.8], "area_angstrom2": 90.4, "formula": "Cd42Cu24Ga67S51", "electron_barrier_eV": 0.35, "hole_barrier_eV": 1.81, "interface_energy_J_per_m2": 0.39, "rough_electron_barrier_at_the_opposite_face_eV": 0.21, "k_mesh": [4, 4, 1], "largest_force_eV_per_angstrom": 0.05, "relaxation_settled": true, "thickest_mixed_layer_angstrom": 0.6, "contact_atoms": 91, "contact_atoms_over_3.6_angstrom_from_the_semiconductors": 75, "structure_from_the_learned_potential": {"lattice_angstrom": [[-8.341, 0.0, 0.0], [2.085, -10.835, 0.0], [2.117, 1.986, 42.366]], "species": ["Ga", "Ga", "Ga", "Ga", "Ga", "Ga", "Ga", "Ga", "Ga", "Ga", "Ga", "Ga", "Ga", "Ga", "Ga", "Ga", "Ga", "Ga", "Ga", "S", "Ga", "S", "Ga", "Ga", "Ga", "Ga", "S", "S", "S", "S", "S", "S", "Cd", "Cd", "Cd", "Cd", "Cd", "Cd", "S", "S", "S", "S", "S", "S", "Cd", "Cd", "Cd", "Cd", "Cd", "Cd", "S", "S", "S", "S", "S", "S", "Cd", "Cd", "Cd", "Cd", "Cd", "Cd", "S", "S", "S", "S", "S", "S", "Cd", "Cd", "Cd", "Cd", "Cd", "Cd", "S", "S", "S", "S", "S", "S", "Cd", "Cd", "Cd", "Cd", "Cd", "Cd", "S", "S", "S", "S", "S", "S", "Cd", "Cd", "Cd", "Cd", "Cd", "Cd", "S", "S", "S", "S", "S", "S", "Cd", "Cd", "Cd", "Cd", "Cd", "Cd", "S", "S", "S", "S", "S", "S", "S", "Ga", "Ga", "Ga", "Ga", "Ga", "Ga", "Ga", "Ga", "Ga", "Ga", "Ga", "Ga", "Ga", "Ga", "Ga", "Ga", "Ga", "Ga", "Ga", "Cu", "Cu", "Cu", "Cu", "Cu", "Cu", "Cu", "Cu", "Cu", "Cu", "Cu", "Cu", "Ga", "Ga", "Ga", "Ga", "Ga", "Ga", "Ga", "Ga", "Ga", "Ga", "Ga", "Ga", "Ga", "Ga", "Ga", "Ga", "Ga", "Ga", "Ga", "Ga", "Ga", "Ga", "Ga", "Ga", "Cu", "Cu", "Cu", "Cu", "Cu", "Cu", "Cu", "Cu", "Cu", "Cu", "Cu", "Cu"], "cartesian_positions_angstrom": [[-0.262, -4.397, -18.297], [-0.188, -1.712, -18.304], [-3.25, -7.049, -18.211], [-0.451, -7.131, -18.219], [-2.888, -1.758, -18.05], [-0.674, -9.908, -18.057], [-3.48, -9.84, -18.053], [-6.001, -7.113, -18.069], [-5.833, -4.421, -18.073], [-3.028, -4.38, -18.072], [-5.714, -1.753, -18.024], [-6.244, -9.842, -17.94], [-7.467, -1.047, -16.098], [-4.055, -8.342, -15.994], [-2.719, -5.912, -15.831], [-0.43, -4.634, -15.825], [-6.375, -5.697, -15.751], [0.277, -9.985, -15.7], [-0.414, -7.358, -15.696], [-4.083, -2.361, -15.021], [-6.315, -8.262, -14.877], [-0.258, -2.614, -14.694], [-2.086, -9.129, -14.533], [-5.583, -0.513, -14.525], [-4.419, -4.682, -14.497], [-2.131, -1.266, -14.423], [-6.272, -8.398, -12.429], [-0.026, -4.897, -12.369], [-6.213, -1.139, -12.275], [-2.08, -8.456, -12.243], [-4.218, -4.769, -12.187], [-2.108, -1.182, -12.091], [-4.207, -7.235, -11.478], [-6.214, -10.767, -11.466], [-6.438, -3.607, -11.472], [0.019, -7.177, -11.414], [-1.969, -3.691, -11.403], [-2.12, -10.812, -11.229], [-4.181, -7.213, -8.932], [-8.335, 0.02, -8.922], [-6.275, -3.599, -8.918], [0.01, -7.239, -8.881], [-2.094, -3.62, -8.867], [-4.174, 0.01, -8.743], [0.001, -4.822, -8.044], [-4.201, -4.803, -8.048], [-2.051, -1.214, -8.038], [-2.098, -8.378, -8.03], [-6.291, -1.22, -8.031], [-6.245, -8.425, -8.031], [-6.256, -8.427, -5.5], [0.0, -4.816, -5.5], [-2.085, -8.427, -5.5], [-4.17, -4.816, -5.5], [-6.256, -1.204, -5.5], [-2.085, -1.204, -5.5], [-4.17, -7.223, -4.666], [-6.256, -3.612, -4.666], [0.0, -7.223, -4.666], [-2.085, -3.612, -4.666], [-2.085, -10.835, -4.666], [0.0, 0.0, -4.666], [-4.17, -7.223, -2.112], [-6.256, -3.612, -2.112], [0.0, -7.223, -2.112], [-2.085, -3.612, -2.112], [-2.085, -10.835, -2.112], [0.0, 0.0, -2.112], [-6.256, -8.427, -1.277], [0.0, -4.816, -1.277], [-2.085, -8.427, -1.277], [-4.17, -4.816, -1.277], [-6.256, -1.204, -1.277], [-2.085, -1.204, -1.277], [-6.256, -8.427, 1.277], [0.0, -4.816, 1.277], [-2.085, -8.427, 1.277], [-4.17, -4.816, 1.277], [-6.256, -1.204, 1.277], [-2.085, -1.204, 1.277], [-4.17, -7.223, 2.112], [-6.256, -3.612, 2.112], [0.0, -7.223, 2.112], [-2.085, -3.612, 2.112], [-2.085, -10.835, 2.112], [0.0, 0.0, 2.112], [-4.17, -7.223, 4.666], [-6.256, -3.612, 4.666], [0.0, -7.223, 4.666], [-2.085, -3.612, 4.666], [-2.085, -10.835, 4.666], [0.0, 0.0, 4.666], [-6.256, -8.427, 5.5], [0.0, -4.816, 5.5], [-2.085, -8.427, 5.5], [-4.17, -4.816, 5.5], [-6.256, -1.204, 5.5], [-2.085, -1.204, 5.5], [-6.236, -1.227, 8.031], [0.027, -4.721, 8.041], [-2.03, -1.192, 8.058], [-6.369, -8.434, 8.068], [-2.138, -8.451, 8.073], [-4.125, -4.903, 8.094], [-0.095, -7.128, 8.766], [-4.273, -7.306, 8.955], [-4.151, -0.054, 8.86], [-6.168, -3.625, 8.876], [-8.286, -0.002, 8.89], [-2.097, -3.602, 8.892], [-0.381, -6.256, 11.334], [-4.085, -0.616, 11.388], [-5.65, -7.171, 11.412], [-2.843, -8.52, 11.408], [-7.92, -0.05, 11.424], [-2.089, -3.236, 11.42], [-6.137, -3.473, 11.426], [-4.128, -2.681, 12.305], [-3.776, -10.45, 12.367], [-6.798, -5.43, 12.392], [1.461, -9.159, 12.49], [-0.807, -8.354, 12.478], [-2.038, -5.173, 12.557], [-3.805, -6.88, 12.746], [-3.815, -2.444, 14.784], [-4.185, -10.587, 14.83], [-0.955, -2.382, 14.746], [1.299, -10.588, 14.847], [-6.693, -5.168, 14.851], [-6.827, -7.935, 14.902], [-6.619, -2.416, 14.815], [-1.408, -10.551, 14.868], [-1.124, -5.068, 14.889], [-1.294, -7.86, 14.91], [-3.943, -5.144, 14.964], [-4.1, -7.879, 15.002], [-5.511, -9.235, 16.657], [-5.443, -6.496, 16.65], [-5.275, -3.758, 16.595], [-5.026, -1.077, 16.603], [-2.755, -9.218, 16.64], [-2.578, -6.479, 16.608], [-2.458, -3.735, 16.598], [-2.272, -1.091, 16.647], [0.026, -9.203, 16.668], [0.172, -6.492, 16.578], [0.335, -3.8, 16.599], [-7.799, -1.023, 16.647], [1.322, -10.555, 18.334], [-6.868, -7.846, 18.306], [-6.723, -5.137, 18.33], [-6.536, -2.427, 18.259], [-4.215, -10.564, 18.341], [-4.072, -7.831, 18.294], [-3.934, -5.12, 18.258], [-3.76, -2.428, 18.301], [-1.462, -10.558, 18.309], [-1.296, -7.837, 18.323], [-1.151, -5.129, 18.275], [-0.951, -2.429, 18.262], [1.287, -10.523, 20.84], [-6.882, -7.828, 20.804], [-6.672, -5.17, 20.824], [-6.491, -2.445, 20.744], [-4.255, -10.538, 20.828], [-4.077, -7.834, 20.788], [-3.899, -5.155, 20.759], [-3.722, -2.44, 20.786], [-1.475, -10.542, 20.822], [-1.288, -7.845, 20.835], [-1.102, -5.152, 20.778], [-0.982, -2.437, 20.762], [-5.57, -9.14, 22.445], [-5.347, -6.524, 22.531], [-5.181, -3.809, 22.44], [-4.999, -1.087, 22.44], [-2.781, -9.153, 22.496], [-2.602, -6.467, 22.456], [-2.452, -3.785, 22.454], [-2.26, -1.077, 22.486], [-0.02, -9.206, 22.568], [0.174, -6.516, 22.555], [0.346, -3.768, 22.431], [-7.849, -1.119, 22.384]]}, "structure_relaxed_in_r2scan": {"lattice_angstrom": [[-8.341, 0.0, 0.0], [2.085, -10.835, 0.0], [2.119, 2.022, 42.386]], "species": ["Ga", "Ga", "Ga", "Ga", "Ga", "Ga", "Ga", "Ga", "Ga", "Ga", "Ga", "Ga", "Ga", "Ga", "Ga", "Ga", "Ga", "Ga", "Ga", "S", "Ga", "S", "Ga", "Ga", "Ga", "Ga", "S", "S", "S", "S", "S", "S", "Cd", "Cd", "Cd", "Cd", "Cd", "Cd", "S", "S", "S", "S", "S", "S", "Cd", "Cd", "Cd", "Cd", "Cd", "Cd", "S", "S", "S", "S", "S", "S", "Cd", "Cd", "Cd", "Cd", "Cd", "Cd", "S", "S", "S", "S", "S", "S", "Cd", "Cd", "Cd", "Cd", "Cd", "Cd", "S", "S", "S", "S", "S", "S", "Cd", "Cd", "Cd", "Cd", "Cd", "Cd", "S", "S", "S", "S", "S", "S", "Cd", "Cd", "Cd", "Cd", "Cd", "Cd", "S", "S", "S", "S", "S", "S", "Cd", "Cd", "Cd", "Cd", "Cd", "Cd", "S", "S", "S", "S", "S", "S", "S", "Ga", "Ga", "Ga", "Ga", "Ga", "Ga", "Ga", "Ga", "Ga", "Ga", "Ga", "Ga", "Ga", "Ga", "Ga", "Ga", "Ga", "Ga", "Ga", "Cu", "Cu", "Cu", "Cu", "Cu", "Cu", "Cu", "Cu", "Cu", "Cu", "Cu", "Cu", "Ga", "Ga", "Ga", "Ga", "Ga", "Ga", "Ga", "Ga", "Ga", "Ga", "Ga", "Ga", "Ga", "Ga", "Ga", "Ga", "Ga", "Ga", "Ga", "Ga", "Ga", "Ga", "Ga", "Ga", "Cu", "Cu", "Cu", "Cu", "Cu", "Cu", "Cu", "Cu", "Cu", "Cu", "Cu", "Cu"], "cartesian_positions_angstrom": [[-0.256, -4.441, -18.332], [-0.182, -1.788, -18.289], [-3.254, -7.082, -18.219], [-0.45, -7.169, -18.228], [-2.866, -1.8, -18.099], [-0.678, -9.949, -18.009], [-3.47, -9.845, -17.999], [-5.996, -7.149, -18.094], [-5.821, -4.448, -18.045], [-3.018, -4.403, -18.07], [-5.751, -1.802, -18.064], [-6.251, -9.895, -17.981], [-7.451, -1.034, -16.114], [-4.06, -8.238, -15.963], [-2.716, -5.934, -15.811], [-0.464, -4.599, -15.85], [-6.414, -5.7, -15.71], [0.313, -9.961, -15.67], [-0.414, -7.344, -15.691], [-4.071, -2.314, -15.055], [-6.322, -8.237, -14.855], [-0.252, -2.604, -14.706], [-2.109, -9.116, -14.534], [-5.579, -0.491, -14.537], [-4.439, -4.642, -14.543], [-2.118, -1.246, -14.423], [-6.271, -8.387, -12.421], [-0.028, -4.883, -12.349], [-6.204, -1.136, -12.272], [-2.077, -8.448, -12.229], [-4.216, -4.75, -12.208], [-2.106, -1.178, -12.084], [-4.2, -7.211, -11.506], [-6.21, -10.767, -11.487], [-6.42, -3.603, -11.485], [0.019, -7.172, -11.423], [-1.989, -3.682, -11.418], [-2.116, -10.805, -11.246], [-4.181, -7.208, -8.935], [-8.331, 0.022, -8.922], [-6.276, -3.596, -8.91], [0.01, -7.238, -8.871], [-2.094, -3.616, -8.86], [-4.172, 0.012, -8.746], [0.001, -4.82, -8.059], [-4.2, -4.802, -8.062], [-2.048, -1.208, -8.051], [-2.102, -8.377, -8.044], [-6.287, -1.214, -8.043], [-6.24, -8.422, -8.045], [-6.256, -8.427, -5.5], [0.0, -4.816, -5.5], [-2.085, -8.427, -5.5], [-4.17, -4.816, -5.5], [-6.256, -1.204, -5.5], [-2.085, -1.204, -5.5], [-4.17, -7.223, -4.666], [-6.256, -3.612, -4.666], [0.0, -7.223, -4.666], [-2.085, -3.612, -4.666], [-2.085, -10.835, -4.666], [0.0, 0.0, -4.666], [-4.17, -7.223, -2.112], [-6.256, -3.612, -2.112], [0.0, -7.223, -2.112], [-2.085, -3.612, -2.112], [-2.085, -10.835, -2.112], [0.0, 0.0, -2.112], [-6.256, -8.427, -1.277], [0.0, -4.816, -1.277], [-2.085, -8.427, -1.277], [-4.17, -4.816, -1.277], [-6.256, -1.204, -1.277], [-2.085, -1.204, -1.277], [-6.256, -8.427, 1.277], [0.0, -4.816, 1.277], [-2.085, -8.427, 1.277], [-4.17, -4.816, 1.277], [-6.256, -1.204, 1.277], [-2.085, -1.204, 1.277], [-4.17, -7.223, 2.112], [-6.256, -3.612, 2.112], [0.0, -7.223, 2.112], [-2.085, -3.612, 2.112], [-2.085, -10.835, 2.112], [0.0, 0.0, 2.112], [-4.17, -7.223, 4.666], [-6.256, -3.612, 4.666], [0.0, -7.223, 4.666], [-2.085, -3.612, 4.666], [-2.085, -10.835, 4.666], [0.0, 0.0, 4.666], [-6.256, -8.427, 5.5], [0.0, -4.816, 5.5], [-2.085, -8.427, 5.5], [-4.17, -4.816, 5.5], [-6.256, -1.204, 5.5], [-2.085, -1.204, 5.5], [-6.237, -1.224, 8.019], [0.025, -4.728, 8.024], [-2.035, -1.196, 8.044], [-6.357, -8.426, 8.058], [-2.128, -8.456, 8.053], [-4.129, -4.914, 8.074], [-0.088, -7.134, 8.796], [-4.257, -7.31, 8.991], [-4.151, -0.06, 8.879], [-6.171, -3.628, 8.88], [-8.292, -0.001, 8.899], [-2.101, -3.612, 8.897], [-0.405, -6.244, 11.317], [-4.083, -0.59, 11.394], [-5.68, -7.144, 11.412], [-2.859, -8.49, 11.388], [-7.928, -0.034, 11.427], [-2.117, -3.238, 11.405], [-6.157, -3.449, 11.41], [-4.15, -2.658, 12.303], [-3.785, -10.431, 12.365], [-6.83, -5.394, 12.387], [1.448, -9.132, 12.458], [-0.813, -8.34, 12.461], [-2.057, -5.165, 12.554], [-3.825, -6.871, 12.739], [-3.8, -2.451, 14.779], [-4.175, -10.587, 14.828], [-0.947, -2.382, 14.785], [1.275, -10.623, 14.839], [-6.687, -5.162, 14.852], [-6.83, -7.951, 14.916], [-6.605, -2.411, 14.837], [-1.381, -10.57, 14.909], [-1.131, -5.071, 14.857], [-1.293, -7.864, 14.903], [-3.944, -5.162, 15.048], [-4.099, -7.884, 14.97], [-5.506, -9.25, 16.655], [-5.433, -6.52, 16.665], [-5.27, -3.737, 16.603], [-5.024, -1.082, 16.595], [-2.754, -9.211, 16.626], [-2.558, -6.51, 16.653], [-2.448, -3.744, 16.601], [-2.253, -1.118, 16.686], [0.03, -9.211, 16.683], [0.172, -6.478, 16.578], [0.334, -3.81, 16.605], [-7.825, -1.025, 16.65], [1.318, -10.562, 18.352], [-6.862, -7.852, 18.306], [-6.716, -5.138, 18.318], [-6.523, -2.421, 18.263], [-4.213, -10.571, 18.319], [-4.073, -7.863, 18.309], [-3.932, -5.118, 18.276], [-3.744, -2.42, 18.294], [-1.467, -10.562, 18.297], [-1.278, -7.844, 18.346], [-1.14, -5.126, 18.292], [-0.945, -2.448, 18.279], [1.293, -10.512, 20.871], [-6.874, -7.845, 20.815], [-6.686, -5.179, 20.826], [-6.474, -2.448, 20.752], [-4.267, -10.536, 20.828], [-4.053, -7.848, 20.799], [-3.902, -5.151, 20.762], [-3.725, -2.434, 20.79], [-1.485, -10.538, 20.82], [-1.273, -7.859, 20.864], [-1.112, -5.165, 20.802], [-1.006, -2.435, 20.774], [-5.555, -9.131, 22.475], [-5.341, -6.525, 22.513], [-5.177, -3.83, 22.435], [-5.005, -1.092, 22.437], [-2.77, -9.145, 22.516], [-2.592, -6.465, 22.454], [-2.464, -3.78, 22.458], [-2.265, -1.068, 22.486], [-0.026, -9.213, 22.613], [0.188, -6.535, 22.579], [0.338, -3.774, 22.434], [-7.84, -1.138, 22.357]]}}], "notes_on_the_results": {"notes": ["in cell 1 the two interfaces together are rich in the semiconductor's anions, as the search could choose among a face's endings and add atoms; a real contact with fewer to draw on could have another barrier", "the search could add or remove atoms at the chemical potentials given, as if from a reservoir, and the interface energy includes what that gained; had the two crystals been their only source, with pure elements left over, the same cells would give 1.13 J/m², or less if those elements reacted in turn", "the calculated gap is 0.2 to 0.4 eV narrower than the measured one"]}, "run_times": ["structure search with the learned potential PET-MAD (184 atoms): 680 s on 16 vCPUs (Intel Xeon).", "r²SCAN relaxation in our DFT code (184 atoms): 257 s on 16 vCPUs (AMD EPYC).", "r²SCAN single point in our DFT code (184 atoms): 1,807 s on 60 vCPUs (AMD EPYC)."]}